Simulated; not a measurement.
{"formula": "ZnIn", "space_group": "P2_1/m", "property": "electric field gradients and quadrupole couplings", "method": {"name": "r²SCAN", "program": "dft", "known_error": "In our tests on 74 crystals, 83 quadrupole couplings of various elements lay typically 10% from the measured ones, and within 25% four times in five, though small ones can be far off."}, "notes": ["The gradients are for atoms at rest. Vzz is the tensor's principal value of largest size. A coupling is the size of eQVzz/h, for the isotope's tabulated quadrupole moment Q (Stone, IAEA, INDC(NDS)-0833, 2021).", "Spin–orbit coupling is left out, which can move the gradients at and beside In. In our tests it moved some heavy elements' by next to nothing, and Bi's in Bi₂Se₃ by over half."], "caution": "Some of these results are doubtful; see the notes after them.", "values": {"sites": {"Zn": {"Vzz_1e21_V_per_m2": 2.81, "asymmetry": 0.46, "isotope": "67Zn", "quadrupole_coupling_size_MHz": 8.3, "highest_NQR_line_MHz": 2.4}, "In": {"Vzz_1e21_V_per_m2": -8.8, "asymmetry": 0.59, "Vzz_axis": "towards a neighbouring Zn", "isotope": "115In", "quadrupole_coupling_size_MHz": 164, "highest_NQR_line_MHz": 26.6}}}, "structure": {"cell": {"a": 4.183, "b": 4.271, "c": 5.088, "beta": 113.92}, "sites": [["Zn", "2e", 0.0746, 0.25, 0.1514], ["In", "2e", 0.3656, 0.25, 0.7284]], "relaxed_in": "r²SCAN", "starting_structure": "a calculated one from the Alexandria database"}, "ground_state": {"method": "r²SCAN", "program": "dft", "energy_above_hull_meV_per_atom": 48, "magnetic_order": "none"}, "notes_on_the_results": {"notes": ["By Löwdin's projections, In's p orbital along the axis of Vzz holds 0.87 electrons, and the two across it 0.76 each on average. These counts move charge from anions to cations, so they compare only between sites with like neighbours, and to about 0.03 electron. In our tests an imbalance of under 0.2 electron followed the gradient poorly.", "At Zn, a coarser mesh of k-points may change the gradient by up to a quarter, or by 0.04 × 10²¹ V/m² where it is small.", "The remaining notes are on the crystal's structure and ground state.", "The crystal's structure is within 0.1 Å of space group Cmcm.", "Another structure of this formula, one from OQMD in space group P6_3/mmc, lies 25 meV per atom below the crystal."]}, "run_times": {"this_property": ["r²SCAN single point with electric field gradients, 2 runs (4 atoms): 10 s (4,862 k-points) and 69 s (12,096 k-points) on 16 vCPUs.", "r²SCAN single point (4 atoms, 2,574 k-points): 22 s on 16 vCPUs (Intel Xeon).", "Together these used 27 vCPU-minutes."]}}